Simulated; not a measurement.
{"material": "amorphous SiO₂/largely crystalline HfO₂ with an oxide layer of 75% Nd and 25% Mo", "family": "dipole layers between amorphous silica and largely crystalline hafnia", "design": {"dopant": "Nd", "codopant": "Mo", "share": 25}, "added_cations_1e14_per_cm2": {"Mo": 1.81, "Nd": 5.44}, "method": "Learned potentials made this structure. NEP89 quenched the two films, and PET-MAD relaxed them, and then, with every mass set to 25 u, melted the middle of the stack at 5000 K, held it at 3200 K for 4.5 ps, cooled it to 1400 K in 9 ps and then to 100 K, and relaxed it. r²SCAN in our DFT code at 500 eV (PAW, Γ point, dipole correction) then relaxed it for up to 12 steps, towards 0.12 eV/Å. Atoms tagged 0 stayed where the potentials put them, and those tagged 2 moved as one body. The undoped stacks' and crystalline oxides' values were calculated beforehand in our DFT code, with the same PAW files. A threshold shift is the vacuum step of a blank, which is the same stack with a layer of HfO₂, less this stack's. The learned potential is poor for open 4f shells, so it melted La in place of Nd, and only the DFT relaxation tells the two apart. There Nd is trivalent, with its 4f electrons held in the core, so their levels are left out of the gap.", "check_against_measurements": "This method missed its check: for six elements, differences between mean shifts were 0.32 V off, where 0.25 was allowed and predicting no change gives 0.44. That supports a large change's direction, and not its size. The other quantities are unchecked. No measured shift was compared for Mo. No measured shift was compared for Nd.", "limits": "There is no silicon channel, gate metal or fixed charge, and the layer was put at the interface by hand. The potentials have no explicit long-range electrostatics. PET-MAD's energies favour large dipoles more than r²SCAN's do, so it probably exaggerates differences between layers. The slab's free faces can set its gap. The melt's height is fixed by an assumed volume for each oxide, which the added thickness mostly repeats.", "note": "This is one small glass. Its step scatters from glass to glass by 0.6 to 1.2 V, depending on the layer, so only the mean of many is a prediction. A state's shares are as our DFT code divides it among the atoms, and another division would give other shares.", "caution": "Some of these results are doubtful; see the notes after them.", "zero_of_the_shifts": "The blank only adds HfO₂ to HfO₂, which should shift nothing, yet its vacuum step lies 0.26 ± 0.05 V from that of the stack with no layer, for an unknown cause. So the zero of these shifts is unsure by about that much, and those from the blank were mostly more negative than the measured ones.", "threshold_shift_of_all_cells_V": {"mean": -0.444, "standard_error": 0.076, "cells": 126, "mean_from_the_stack_with_no_layer": -0.181}, "r2SCAN": {"vacuum_step_hafnia_less_silica_eV": -0.055, "slab_gap_eV": 1.509, "highest_filled_state_shares": {"O": 0.96, "Si": 0.0, "Hf": 0.04, "Nd": 0.0, "Mo": 0.0}, "lowest_empty_state_shares": {"O": 0.38, "Si": 0.0, "Hf": 0.03, "Nd": 0.02, "Mo": 0.57}, "threshold_shift_V": -2.331, "largest_force_left_eV_per_angstrom": 0.198, "dopants": {"Mo": {"effective_coordination_number": 4.72, "oxygen_bond_angstrom": 1.84, "share_of_its_oxygens_on_Si": 0.11, "share_of_its_oxygens_on_Hf": 0.67}, "Nd": {"effective_coordination_number": 5.17, "oxygen_bond_angstrom": 2.349, "share_of_its_oxygens_on_Si": 0.28, "share_of_its_oxygens_on_Hf": 0.72}}, "Si_O_Si_bridges": 43, "oxygens_on_one_Si": 10, "O_O_bonds": 0}, "structure_from_the_learned_potentials": {"cell_angstrom": [10.5, 10.5, 30.0], "elements": "O Si Si Si O O O Si O O O Si Si O Si O Si Si Si O Si O O Si O O O Si Si O O O O O Si O O Si O O Si O O O O Si O O Si O O O O Si O Si O O O Si Si O O Si O O O O O O O O Hf O O Hf O O O O Hf O O Hf Hf O Hf O O O Hf O Hf O O O O O Hf O Hf O O O Hf O O Hf O O Hf Hf O O Hf O O O O Hf Hf O O O O Hf O Hf O O Hf O O O Hf O O O Hf O Hf O O Hf Nd O O O Nd O Mo O O O Nd O O O O Nd O Mo Nd O Nd O O", "tags": "11100011111001000110111001011001110001011000001100101011000001110010000121212211121221122211111221212111221211112122221122111122221211222222112111111111111111111111111", "positions_angstrom": [[2.826, 6.527, 14.997], [3.882, 7.762, 14.593], [6.589, 7.042, 9.306], [1.159, 3.825, 6.099], [6.919, 7.622, 6.115], [6.469, 1.469, 6.336], [10.379, 4.04, 9.988], [10.172, 2.674, 10.826], [1.008, 2.349, 11.693], [7.601, 0.582, 11.311], [4.22, 9.459, 11.278], [8.874, 3.632, 6.425], [10.361, 4.846, 8.6], [6.54, 4.453, 14.33], [3.841, 4.795, 5.903], [1.033, 4.197, 7.686], [7.846, 0.888, 7.014], [7.066, 1.242, 9.94], [4.158, 0.096, 10.126], [4.77, 3.497, 5.504], [6.281, 4.159, 10.315], [9.873, 1.328, 9.95], [2.957, 0.99, 15.817], [8.081, 8.376, 6.999], [1.217, 0.791, 8.336], [6.34, 4.149, 11.965], [1.856, 8.238, 7.517], [2.165, 0.088, 14.726], [0.356, 0.062, 9.502], [8.982, 2.022, 6.718], [10.392, 9.069, 8.969], [5.738, 1.335, 13.064], [5.945, 7.662, 10.672], [4.627, 4.023, 9.98], [2.26, 1.358, 7.233], [3.602, 4.779, 7.502], [3.718, 9.927, 8.727], [6.985, 0.307, 12.818], [2.317, 4.683, 5.311], [7.181, 2.861, 9.938], [2.094, 5.165, 15.63], [7.567, 8.204, 8.558], [1.594, 2.268, 6.085], [10.159, 4.002, 5.473], [4.715, 6.122, 5.582], [6.066, 3.047, 6.387], [4.493, 7.544, 13.076], [5.516, 0.852, 9.813], [0.318, 7.854, 7.992], [0.245, 6.421, 8.766], [1.138, 10.287, 10.927], [8.157, 9.908, 6.458], [2.401, 0.796, 13.242], [4.162, 3.597, 8.445], [8.728, 5.747, 12.827], [5.294, 8.449, 11.95], [7.372, 3.883, 5.863], [3.384, 2.216, 8.046], [7.768, 0.681, 8.599], [3.17, 9.232, 7.35], [5.41, 7.195, 6.591], [2.872, 9.068, 14.632], [7.038, 5.53, 9.813], [1.912, 0.997, 11.712], [5.585, 6.609, 8.106], [2.811, 0.039, 6.457], [3.216, 1.262, 10.784], [9.612, 7.793, 6.872], [8.996, 4.578, 7.747], [4.389, 8.449, 6.659], [5.712, 3.369, 7.959], [2.369, 3.145, 18.565], [4.281, 10.496, 24.26], [7.363, 6.7, 18.951], [5.754, 10.497, 22.876], [3.185, 0.108, 20.665], [2.989, 8.753, 24.633], [8.274, 6.995, 22.681], [8.842, 8.66, 16.084], [4.303, 9.063, 20.054], [3.715, 2.504, 17.176], [8.277, 3.496, 22.682], [1.927, 8.822, 21.075], [4.281, 3.496, 24.263], [6.866, 5.249, 23.167], [7.224, 8.732, 21.037], [5.864, 5.274, 19.363], [5.749, 6.997, 22.873], [0.182, 1.746, 24.684], [0.182, 8.747, 24.686], [6.019, 1.79, 19.36], [7.179, 0.253, 18.859], [8.552, 3.573, 20.617], [7.091, 1.691, 21.087], [1.775, 4.912, 20.841], [3.028, 10.497, 22.675], [5.429, 8.745, 24.689], [9.988, 7.096, 18.874], [9.533, 3.496, 24.264], [2.085, 10.381, 19.005], [1.615, 5.251, 23.162], [4.56, 0.916, 18.043], [8.967, 3.068, 11.846], [9.653, 5.285, 20.674], [1.619, 1.748, 23.16], [0.497, 6.999, 22.871], [7.09, 5.291, 21.069], [6.869, 1.746, 23.169], [9.807, 10.217, 18.721], [1.905, 1.826, 21.002], [3.546, 7.196, 20.504], [8.503, 7.1, 20.563], [5.753, 3.497, 22.876], [9.72, 8.768, 20.789], [1.618, 8.749, 23.159], [0.502, 10.498, 22.87], [0.18, 5.248, 24.686], [5.427, 5.248, 24.689], [0.618, 10.216, 14.948], [3.243, 3.465, 20.487], [9.531, 6.997, 24.263], [8.279, 10.49, 22.683], [9.503, 1.817, 20.498], [10.027, 3.973, 18.422], [7.184, 3.512, 19.167], [8.411, 10.414, 20.442], [3.026, 3.499, 22.679], [9.536, 10.494, 24.262], [8.24, 5.249, 24.637], [8.242, 1.749, 24.638], [0.663, 8.764, 19.314], [2.986, 5.252, 24.632], [4.363, 5.238, 20.756], [8.367, 5.383, 16.204], [6.867, 8.747, 23.166], [3.022, 7.006, 22.677], [0.501, 3.499, 22.871], [2.99, 1.749, 24.632], [4.278, 6.998, 24.261], [5.43, 1.746, 24.689], [0.655, 5.481, 19.226], [4.75, 3.5, 18.773], [8.24, 8.746, 24.639], [10.052, 4.046, 16.34], [4.634, 3.046, 13.691], [4.456, 1.718, 20.685], [4.967, 7.964, 15.755], [6.419, 9.258, 12.77], [9.044, 0.51, 15.969], [8.867, 3.517, 14.453], [8.091, 4.207, 13.018], [4.709, 6.886, 18.804], [0.162, 2.205, 16.41], [1.264, 5.414, 17.049], [0.518, 1.718, 18.812], [8.069, 0.473, 13.962], [6.002, 5.157, 17.141], [0.746, 4.866, 14.784], [8.061, 2.809, 16.753], [7.13, 7.45, 16.889], [3.168, 3.963, 15.65], [6.935, 4.036, 16.139], [0.38, 7.872, 15.58], [2.049, 7.064, 19.259], [3.716, 9.119, 17.671], [1.446, 8.624, 17.25], [5.473, 2.792, 15.958]]}, "structure_after_r2SCAN": {"cell_angstrom": [10.5, 10.5, 30.0], "elements": "O Si Si Si O O O Si O O O Si Si O Si O Si Si Si O Si O O Si O O O Si Si O O O O O Si O O Si O O Si O O O O Si O O Si O O O O Si O Si O O O Si Si O O Si O O O O O O O O Hf O O Hf O O O O Hf O O Hf Hf O Hf O O O Hf O Hf O O O O O Hf O Hf O O O Hf O O Hf O O Hf Hf O O Hf O O O O Hf Hf O O O O Hf O Hf O O Hf O O O Hf O O O Hf O Hf O O Hf Nd O O O Nd O Mo O O O Nd O O O O Nd O Mo Nd O Nd O O", "tags": "11100011111001000110111001011001110001011000001100101011000001110010000121212211121221122211111221212111221211112122221122111122221211222222112111111111111111111111111", "positions_angstrom": [[3.079, 6.583, 14.953], [4.051, 7.822, 14.46], [6.609, 7.024, 9.291], [1.159, 3.825, 6.099], [6.919, 7.622, 6.115], [6.469, 1.469, 6.336], [10.386, 4.055, 9.982], [10.158, 2.672, 10.789], [1.005, 2.372, 11.639], [7.635, 0.566, 11.281], [4.279, 9.493, 11.276], [8.874, 3.632, 6.425], [10.361, 4.846, 8.6], [6.857, 4.099, 14.38], [3.841, 4.795, 5.903], [1.033, 4.197, 7.686], [7.846, 0.888, 7.014], [7.073, 1.25, 9.942], [4.182, 0.11, 10.11], [4.77, 3.497, 5.504], [6.269, 4.166, 10.352], [9.871, 1.33, 9.908], [3.119, 0.921, 15.66], [8.081, 8.376, 6.999], [1.217, 0.791, 8.336], [6.336, 4.167, 11.987], [1.856, 8.238, 7.517], [2.301, 0.087, 14.548], [0.354, 0.064, 9.499], [8.982, 2.022, 6.718], [10.392, 9.069, 8.969], [5.744, 1.244, 13.005], [5.973, 7.684, 10.612], [4.619, 4.042, 9.97], [2.26, 1.358, 7.233], [3.602, 4.779, 7.502], [3.718, 9.927, 8.727], [7.046, 0.296, 12.805], [2.317, 4.683, 5.311], [7.144, 2.867, 9.926], [2.27, 5.235, 15.452], [7.567, 8.204, 8.558], [1.594, 2.268, 6.085], [10.159, 4.002, 5.473], [4.715, 6.122, 5.582], [6.066, 3.047, 6.387], [4.618, 7.493, 12.966], [5.531, 0.857, 9.773], [0.318, 7.854, 7.992], [0.245, 6.421, 8.766], [1.154, 10.308, 10.911], [8.157, 9.908, 6.458], [2.514, 0.87, 13.125], [4.162, 3.597, 8.445], [8.689, 5.785, 12.789], [5.38, 8.473, 11.892], [7.372, 3.883, 5.863], [3.384, 2.216, 8.046], [7.768, 0.681, 8.599], [3.17, 9.232, 7.35], [5.41, 7.195, 6.591], [2.984, 9.066, 14.386], [7.04, 5.519, 9.807], [1.943, 1.049, 11.636], [5.585, 6.609, 8.106], [2.811, 0.039, 6.457], [3.216, 1.29, 10.674], [9.612, 7.793, 6.872], [8.996, 4.578, 7.747], [4.389, 8.449, 6.659], [5.712, 3.369, 7.959], [2.408, 3.267, 18.299], [4.342, 10.687, 23.86], [7.38, 6.92, 18.566], [5.815, 10.688, 22.476], [3.265, 0.31, 20.26], [3.05, 8.945, 24.233], [8.335, 7.187, 22.281], [9.065, 8.577, 15.767], [4.38, 9.233, 19.752], [3.673, 2.53, 16.97], [8.338, 3.688, 22.282], [1.974, 9.026, 20.676], [4.343, 3.688, 23.863], [6.927, 5.441, 22.767], [7.282, 8.931, 20.633], [5.826, 5.537, 18.95], [5.81, 7.189, 22.473], [0.244, 1.937, 24.284], [0.243, 8.939, 24.286], [6.029, 1.959, 19.013], [7.236, 0.473, 18.494], [8.597, 3.791, 20.161], [7.127, 2.039, 20.656], [1.818, 5.076, 20.524], [3.089, 10.689, 22.275], [5.49, 8.937, 24.288], [10.048, 7.241, 18.509], [9.594, 3.688, 23.864], [2.119, 10.545, 18.617], [1.676, 5.442, 22.761], [4.508, 0.986, 17.95], [8.91, 3.021, 11.745], [9.68, 5.491, 20.364], [1.68, 1.94, 22.76], [0.559, 7.191, 22.47], [7.111, 5.336, 20.6], [6.93, 1.938, 22.768], [9.869, 10.416, 18.273], [1.957, 1.992, 20.627], [3.569, 7.404, 20.189], [8.56, 7.316, 20.156], [5.814, 3.689, 22.476], [9.771, 8.979, 20.354], [1.679, 8.94, 22.759], [0.564, 10.69, 22.47], [0.241, 5.439, 24.286], [5.488, 5.439, 24.289], [0.746, 10.208, 14.698], [3.329, 3.655, 20.177], [9.592, 7.189, 23.863], [8.341, 10.682, 22.283], [9.511, 1.99, 20.196], [10.061, 4.047, 18.23], [7.25, 3.71, 18.418], [8.471, 10.598, 20.049], [3.087, 3.69, 22.279], [9.597, 10.686, 23.862], [8.301, 5.441, 24.237], [8.304, 1.94, 24.238], [0.746, 8.925, 18.906], [3.047, 5.444, 24.232], [4.389, 5.475, 20.396], [8.45, 5.234, 16.074], [6.928, 8.938, 22.766], [3.083, 7.198, 22.277], [0.562, 3.691, 22.471], [3.051, 1.941, 24.232], [4.34, 7.19, 23.861], [5.491, 1.938, 24.289], [0.702, 5.639, 18.946], [4.774, 3.666, 18.524], [8.301, 8.938, 24.239], [10.267, 4.032, 16.121], [4.906, 3.072, 13.688], [4.523, 1.912, 20.418], [5.161, 8.16, 15.565], [6.528, 9.226, 12.722], [9.33, 0.437, 15.851], [9.386, 3.574, 14.204], [8.244, 4.177, 13.037], [4.698, 7.12, 18.426], [0.5, 2.257, 16.238], [1.444, 5.398, 16.878], [0.6, 1.867, 18.642], [8.115, 0.509, 13.951], [6.012, 5.321, 16.83], [0.902, 5.15, 14.585], [8.409, 2.662, 16.437], [7.299, 7.355, 16.403], [3.27, 3.958, 15.39], [7.097, 3.904, 16.375], [0.589, 7.866, 15.238], [2.074, 7.21, 18.97], [3.846, 9.22, 17.412], [1.615, 8.675, 16.932], [5.627, 2.759, 16.051]]}, "notes_on_the_results": {"known_limit": "Where our DFT code holds a lanthanide's 4f shell in the core, it uses pslibrary's PAW files with an added f projector. That projector was set by agreement with VASP, so a repeat in VASP isn't wholly independent. "}, "run_times": ["melt and quench of 2 cells with the learned potential PET-MAD, 64 runs (167 atoms): 3,159 to 6,174 s each on 4 vCPUs (AMD EPYC).", "r²SCAN relaxation in our DFT code, 128 runs (167 atoms): 173 to 892 s each on 16 vCPUs (AMD EPYC, Intel Xeon).", "HSE06 single point in our DFT code, 4 runs (167 atoms): 528 to 905 s each on 16 vCPUs (AMD EPYC)."]}